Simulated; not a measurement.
{"formula": "Y2Ge2O7", "space_group": "C2/m", "property": "Seebeck coefficient against doping and temperature", "of": {"carriers": "holes"}, "method": {"name": "Boltzmann equation at a constant relaxation time, on r²SCAN's bands with spin–orbit coupling", "program": "The DFT code and BoltzTraP2 26.3.1", "known_error": "In our only tests with gaps over 1 eV in r²SCAN, on three oxides and TiCoSb, whose gaps reach 2.2 eV, it fell short of all 14 measured coefficients, typically by a third."}, "notes": ["BoltzTraP2 interpolated the bands from 193 k-points that symmetry leaves distinct, and misses further points near the edges by about 1 meV.", "Each mass is that of one parabolic band with as many holes and the same conductivity or Seebeck coefficient.", "The values without an axis are for grains of all orientations side by side. In so low a symmetry the axes are the conductivity's principal ones, which are found anew at each doping and temperature.", "While one sign of carrier conducts, the coefficient depends on how the relaxation time changes with energy, and not on its length. The second set of values has scattering in proportion to the density of states, which in doped crystals missed measurements by more, nearly always falling short, and sometimes had the wrong sign.", "Doping only moves the Fermi level in the static crystal's bands, which is crude at 10²¹ per cm³. Phonon drag and polarons are left out, and whether the crystal can be so doped or so heated isn't calculated.", "The remaining notes are on the crystal's structure and ground state.", "The gap in r²SCAN is typically 20 to 30% too narrow, by our tests."], "caution": "Some of these results are doubtful; see the notes after them.", "structure": {"cell": {"a": 7.004, "b": 9.136, "c": 4.956, "beta": 102.1}, "sites": [["Y", "4g", 0, 0.3058, 0], ["Ge", "4i", 0.2286, 0, 0.4104], ["O", "2c", 0, 0, 0.5], ["O", "4i", 0.3972, 0, 0.7241], ["O", "8j", 0.2399, 0.1578, 0.2139]], "relaxed_in": "r²SCAN", "starting_structure": "a calculated one from the Alexandria database"}, "values": {"net_doping_per_cm3": [1e+18, 1e+19, 1e+20, 1e+21], "seebeck_coefficient_microvolt_per_K": {"300 K": [712, 514, 319, 147], "600 K": [800, 602, 404, 211], "900 K": [843, 645, 447, 251]}, "seebeck_coefficient_with_scattering_by_density_of_states_microvolt_per_K": {"300 K": [642, 444, 248, 74], "600 K": [742, 544, 347, 159], "900 K": [799, 601, 403, 210]}, "seebeck_coefficient_by_axis_microvolt_per_K": {"best conducting": {"300 K": [709, 511, 316, 148], "600 K": [794, 596, 398, 202], "900 K": [828, 630, 432, 233]}, "second": {"300 K": [718, 520, 322, 134], "600 K": [809, 611, 414, 226], "900 K": [873, 675, 478, 285]}, "third": {"300 K": [727, 529, 332, 152], "600 K": [827, 629, 431, 240], "900 K": [879, 681, 483, 288]}}, "conductivity_over_relaxation_time_1e18_per_ohm_m_s": {"300 K": [0.0073, 0.073, 0.72, 6.0], "600 K": [0.0048, 0.048, 0.47, 4.3], "900 K": [0.0036, 0.035, 0.35, 3.3]}, "conductivity_over_relaxation_time_by_axis_1e18_per_ohm_m_s": {"best conducting": {"300 K": [0.016, 0.16, 1.6, 13], "600 K": [0.01, 0.1, 1.0, 9.3], "900 K": [0.0073, 0.073, 0.72, 6.7]}, "second": {"300 K": [0.0032, 0.032, 0.31, 2.5], "600 K": [0.0021, 0.021, 0.21, 1.9], "900 K": [0.0017, 0.017, 0.17, 1.7]}, "third": {"300 K": [0.0025, 0.025, 0.25, 2.2], "600 K": [0.0019, 0.019, 0.19, 1.8], "900 K": [0.0016, 0.016, 0.16, 1.6]}}, "fermi_level_below_the_valence_band_top_eV": {"300 K": [-0.16, -0.1, -0.03, 0.04], "600 K": [-0.37, -0.26, -0.14, -0.01], "900 K": [-0.62, -0.44, -0.26, -0.07]}, "conductivity_mass_in_electron_masses": {"300 K": [3.9, 3.9, 3.9, 4.7], "600 K": [5.9, 5.9, 6.0, 6.5], "900 K": [7.9, 7.9, 8.0, 8.5]}, "seebeck_mass_in_electron_masses": {"300 K": [5.5, 5.5, 5.5, 5.9], "600 K": [5.4, 5.4, 5.4, 5.3], "900 K": [5.0, 5.0, 5.0, 4.9]}, "highest_power_factor_over_relaxation_time_1e10_W_per_m_K2_s": {"300 K": 13, "600 K": 19, "900 K": 21}, "doping_at_that_power_factor_per_cm3": {"300 K": 9e+20, "600 K": 1e+21, "900 K": 1e+21}, "seebeck_coefficient_at_that_power_factor_microvolt_per_K": {"300 K": 152, "600 K": 211, "900 K": 251}, "gap_of_these_bands_eV": 4.77}, "ground_state": {"method": "r²SCAN", "program": "dft", "energy_above_hull_meV_per_atom": 23, "magnetic_order": "none"}, "notes_on_the_results": {"notes": ["The bands have a gap of 4.77 eV, against a gap of 4.77 eV without spin–orbit coupling.", "Within 0.3 eV of their top, the valence bands have maxima at Γ (one valley), at the zone-boundary point k = (0, 0, 0.5) (one valley, 0.13 eV lower), at the zone-boundary point k = (0.5, 0.5, −0.5) (2 valleys, 0.13 eV lower), at the zone-boundary point k = (0, 1, 0.5) (one valley, 0.25 eV lower) and further off at other points. Here k is in the reciprocal axes of the conventional cell. Valleys with a barrier of under 15 meV between them count as one.", "The highest power factor is sought among the dopings of 10¹⁷ to 10²¹ per cm³ that give the coefficient the carriers' own sign, and leave the Fermi level within 0.5 eV of the gap. At 600 and 900 K it is still rising at one of those limits.", "The remaining notes are on the crystal's structure and ground state.", "The crystal lies 23 meV per atom above another structure of this formula, one from the Materials Project in space group Fd-3m.", "Another structure of this formula, a measured one (COD 2016209) in space group P4_32_12, lies 14 meV per atom below the crystal."]}, "run_times": {"this_property": ["r²SCAN+SOC single point with band energies, 3 runs (11 atoms, 60 k-points): from 13 s (bands at 46 k-points) to 16 s (bands at 82 k-points) on 16 vCPUs (AMD EPYC), summing to 44 s.", "BoltzTraP2, band interpolation and Boltzmann transport (11 atoms, 9 bands, 193 irreducible k-points): 7 s on 4 vCPUs (AMD EPYC).", "BoltzTraP2, band interpolation and search for valleys (11 atoms, 9 bands, 193 irreducible k-points): 3 s on 4 vCPUs (AMD EPYC).", "Together these used 12 vCPU-minutes."]}}